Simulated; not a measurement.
{"formula": "ScZr2SnC", "space_group": "P4/mmm", "property": "Bader charges", "method": {"name": "r²SCAN, with Bader's analysis of the density", "program": "our DFT code", "known_error": "In our tests on over 100 crystals, our DFT code's and VASP's mean charges of an element differed by 0.01 e in the median, and by about 0.3 e at most, in perchlorates, where our DFT code's match a calculation with all the electrons."}, "notes": ["A Bader charge is not an oxidation state: in a salt it's usually smaller, and in an alloy it also counts how the atoms share the space.", "Our own script averages the atoms' charges, and gives any maximum of the density on a bond between two like atoms of a non-metal or metalloid to those atoms.", "Electrons between the atoms, as in an electride, count as an atom's unless the density has a maximum there.", "The values leave out spin–orbit coupling."], "values": {"mean_charges_e": {"Sc": 1.48, "Zr": 1.35, "Sn": -1.85, "C": -2.33}, "mean_basin_volumes_Å3": {"Sc": 11.4, "Zr": 16.1, "Sn": 34.7, "C": 15.5}}, "structure": {"cell": {"a": 4.561, "c": 4.511}, "sites": [["Sc", "1a", 0, 0, 0], ["Zr", "2e", 0, 0.5, 0.5], ["Sn", "1c", 0.5, 0.5, 0], ["C", "1b", 0, 0, 0.5]], "relaxed_in": "r²SCAN", "starting_structure": "a calculated one from the Alexandria database"}, "ground_state": {"method": "r²SCAN", "program": "our DFT code", "energy_above_hull_meV_per_atom": 116, "magnetic_order": "none"}, "run_times": {"this_property": ["Our DFT code, r²SCAN single point with Bader charges (5 atoms, 896 k-points): 20 s on 4 vCPUs (Intel Xeon)."]}}